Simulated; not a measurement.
{"formula": "AgAs2O6", "space_group": "C2/m", "property": "lattice thermal conductivity", "of": {"temperature_K": 300}, "method": {"name": "harmonic phonons by finite displacements in r²SCAN", "program": "Our DFT code for the forces and phonopy 4.13 for the interpolation, with our own scripts for the force constants and sums", "known_error": "In our tests of r²SCAN, 11 of 136 crystals with a measured structure had an imaginary mode, and in 7 crystals whose lowest mode was at 20i to 73i cm⁻¹, VASP's lay within 9 cm⁻¹ of it."}, "notes": ["Wavevectors q are in the reciprocal axes of the conventional cell.", "The remaining notes are on the crystal's structure and ground state.", "r²SCAN can choose the wrong magnetic order, or give one to a crystal that really has none."], "caution": "Some of these results are doubtful; see the notes after them.", "values": {"conductivity_W_per_m_K": null}, "structure": {"cell": {"a": 4.834, "b": 8.463, "c": 4.86, "beta": 95.47}, "sites": [["Ag", "2a", 0, 0, 0], ["As", "4h", 0, 0.3299, 0.5], ["O", "4i", 0.3567, 0, 0.2917], ["O", "8j", 0.2088, 0.1877, 0.7113]], "relaxed_in": "r²SCAN", "starting_structure": "a calculated one, made by putting other elements into a structure from the Materials Project or the Crystallography Open Database and relaxing it with the learned potential PET-OMat"}, "ground_state": {"method": "r²SCAN", "program": "our DFT code", "energy_above_hull_meV_per_atom": 7, "magnetic_order": "antiferromagnetic", "kind_of_order_is_decided_in_this_method": false}, "notes_on_the_results": {"notes": ["No conductivity was calculated, since the Boltzmann equation needs every phonon to be real.", "With so small a gap the electrons are smeared by 0.15 eV, as a metal's are, which can put some of them across it.", "There are imaginary modes at 2 of the 6 wavevectors that were calculated. The lowest calculated mode is 80i cm⁻¹ at q = (0, 0, 1/2). It has 57% of its kinetic energy on As and 43% on O, and moves the atoms mostly along b. O moves furthest. So the crystal would distort at 0 K, unless zero-point motion prevents it. Heat can make such a structure stable, which harmonic phonons can't show.", "The remaining notes are on the crystal's structure and ground state.", "The crystal's relaxation began in space group P-31m with 9 atoms in the primitive cell, and didn't keep that symmetry.", "The crystal lies 7 meV per atom above another structure of this formula, one from our own calculations in space group C2/c.", "The magnetic order is undecided, since the states that were compared may fill their orbitals differently.", "Against the structure on which the magnetic orders were first compared, the lowest one's relaxation strains the crystal by up to 5.0% and shifts atoms by up to 0.10 Å.", "Without a U, the gap in r²SCAN of a compound with moments on an open d shell can be several times too narrow."]}, "run_times": {"this_property": ["Our DFT code, r²SCAN single point, 74 runs (spin-polarised): from 44 s (18 atoms, 336 k-points) to 2.5 min (36 atoms, 168 k-points) on 16 vCPUs (AMD EPYC), summing to 1.8 h.", "phonopy, phonon spectrum and thermal properties from given force constants (9 atoms): 2 s on 4 vCPUs (AMD EPYC).", "phonopy, phonon density of states from given force constants (9 atoms): 2 s on 4 vCPUs (AMD EPYC).", "Together these used 29 vCPU-hours."]}}